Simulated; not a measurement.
{"material": "amorphous Zn₇₂Sn₂₈ oxide", "family": "amorphous oxide semiconductors", "design": {"base": "Zn", "second": "Sn", "second_percent": 28, "third": null, "third_percent": 0, "fourth": null, "fourth_percent": 0}, "nominal_atomic_percent": {"O": 56.14, "Sn": 12.28, "Zn": 31.58}, "method": "One cell of this glass, which learned potentials quenched from the melt and DFT then relaxed. One cell's values scatter about the glass's. Springs kept the hot anions from pairing. So fast a quench leaves more disorder than a real glass has, and the composition may really crystallise or unmix. VASP then calculated the cells in r²SCAN+rVV10 at one k-point, without spin. A cell counts as relaxed if no force is over 0.15 eV/Å. A learned potential proposes how the ions follow a strain or a field, and directions in which it slides are pinned. That can leave one cell's modulus a fifth too high. The moduli are Voigt's averages, an upper bound. Neighbours are counted within 1.32 times the cation's usual distance to its three nearest anions, and their means are over the cations. The mean bond length averages each kind of bond's median. The formation energy is from the elements' crystals and molecules, whose runs had their own cutoff and k-meshes, with no correction. The electrons' responses are plain r²SCAN's. The spectrum is of independent electrons on a finer mesh, with the empty bands raised by HSE06's shift. Tauc's line is fitted where α is 30,000 to 200,000 per cm, and no gap is given where it ends well below the cells' lowest transitions. The index is at 633 nm, from ε∞ in a finite field, with that spectrum's dispersion.", "check_against_measurements": {"summary": "Against measurements on dense films and bulk glasses of oxides and oxynitrides, this method's mean error, and its root-mean-square error in a change, were: density 1% low and 5% (45 cases); Young's modulus 18% low and 21% (29 cases); index 1% high and 3% (34 cases); dielectric constant κ 3% low and 37% (76 cases); Tauc gap 13% low and 23% (31 cases, and 1 with no value). Over amorphous materials of all sorts, they were 1% high and 2% for 50 bond lengths, and 1% high and 13% for 53 coordination numbers. No formation energy or thermal conductivity was compared.", "properties": {"density": {"bar": "met", "least_change_taken_as_resolved": "12%"}, "Young's modulus": {"bar": "missed, with an error in a change of 21% (23% among films), against a bar of 11% and 64% for predicting no change", "least_change_taken_as_resolved": "26%"}, "refractive index": {"bar": "missed, with an error in a change of 4.1% among films, against a bar of 3.5% and 19% for predicting no change", "least_change_taken_as_resolved": "7%"}, "dielectric constant κ": {"bar": "missed, with an error in a change of 37% (45% among films), against a bar of 15% and 90% for predicting no change", "least_change_taken_as_resolved": "57%"}, "mean bond length": {"bar": "missed, with an error in a change of 2.7% among films, against a bar of 2% and 22% for predicting no change", "least_change_taken_as_resolved": "4%"}, "mean coordination number": {"bar": "missed, with an error in a change of 13% (15% among films), against a bar of 10% and 69% for predicting no change", "least_change_taken_as_resolved": "17%"}}}, "atoms_in_the_cell": {"O": 55, "Sn": 12, "Zn": 31}, "density_g_per_cm3": 5.964, "youngs_modulus_gpa": 108.112, "mean_coordination": 4.744, "mean_bond_length_angstrom": 2.015, "formation_energy_ev_per_atom": -1.63, "bulk_modulus_gpa": 103.809, "shear_modulus_gpa": 40.753, "failures": [], "structure_from_the_learned_potential": {"cubic_cell_side_angstrom": 10.658, "positions_angstrom": {"O": [[7.691, 1.552, 8.042], [1.195, 10.524, 9.682], [9.899, 10.235, 7.769], [8.977, 1.977, 10.481], [4.577, 4.975, 5.017], [6.318, 2.426, 4.993], [8.381, 5.268, 3.95], [5.787, 3.256, 7.533], [10.294, 5.583, 6.441], [8.998, 2.025, 3.074], [3.75, 8.708, 9.119], [8.815, 3.273, 5.95], [8.325, 7.945, 5.95], [4.08, 6.114, 8.063], [5.958, 5.18, 10.187], [1.92, 4.067, 7.175], [2.868, 1.734, 8.133], [7.148, 10.57, 0.716], [1.542, 1.344, 2.806], [5.275, 0.304, 8.779], [8.792, 4.794, 9.01], [6.359, 4.049, 2.833], [7.732, 7.12, 1.95], [3.443, 3.881, 10.0], [0.77, 1.641, 5.642], [4.767, 8.087, 6.139], [7.024, 9.51, 3.649], [2.357, 6.781, 5.845], [10.348, 7.239, 0.76], [3.759, 9.522, 3.652], [10.24, 10.488, 1.772], [10.129, 7.44, 3.545], [6.919, 7.99, 8.896], [4.421, 0.562, 5.86], [3.04, 6.703, 0.614], [0.984, 4.444, 4.568], [6.944, 5.926, 7.015], [2.159, 9.65, 7.248], [4.658, 1.579, 2.655], [4.991, 7.122, 3.023], [6.777, 10.051, 6.466], [1.141, 7.351, 8.58], [3.355, 3.93, 2.347], [5.043, 9.086, 0.98], [5.816, 2.414, 0.201], [3.085, 2.671, 4.696], [1.041, 2.448, 0.151], [8.541, 4.513, 1.154], [2.259, 6.964, 3.198], [9.984, 10.048, 4.884], [1.931, 9.267, 1.463], [0.754, 4.898, 9.76], [0.366, 4.656, 1.855], [10.594, 2.777, 8.209], [3.349, 0.812, 0.288]], "Sn": [[3.18, 10.637, 9.004], [9.441, 6.052, 2.162], [7.922, 3.279, 4.121], [1.355, 0.507, 0.931], [0.156, 3.524, 6.243], [10.021, 3.723, 0.08], [4.759, 3.256, 3.816], [3.531, 8.216, 2.075], [6.585, 7.988, 6.935], [5.947, 1.231, 6.943], [1.825, 3.244, 9.009], [3.006, 7.729, 7.476]], "Zn": [[6.834, 8.838, 1.864], [8.661, 10.023, 6.332], [7.328, 6.075, 9.188], [5.21, 5.035, 6.865], [5.603, 9.054, 9.77], [1.278, 6.798, 10.477], [5.392, 9.741, 4.71], [4.148, 5.862, 9.976], [6.985, 1.161, 9.849], [0.427, 9.083, 8.68], [10.47, 5.809, 8.295], [3.216, 0.674, 3.643], [5.199, 3.437, 9.304], [2.759, 1.588, 6.223], [1.565, 3.252, 3.169], [5.288, 0.424, 1.28], [0.817, 6.529, 4.668], [7.953, 3.511, 7.768], [6.499, 6.036, 2.943], [8.621, 0.873, 1.497], [3.917, 6.959, 4.598], [2.735, 4.706, 5.598], [9.649, 1.183, 8.77], [2.238, 5.469, 1.985], [6.728, 3.986, 0.873], [8.67, 8.674, 4.093], [3.815, 2.669, 0.921], [0.667, 10.435, 6.283], [10.465, 0.869, 3.747], [0.206, 8.619, 2.061], [8.551, 5.987, 5.792]]}}, "structure_relaxed_by_dft": {"cubic_cell_side_angstrom": 10.644, "positions_angstrom": {"O": [[7.683, 1.543, 8.015], [1.184, 10.526, 9.663], [9.868, 10.203, 7.765], [8.96, 1.968, 10.459], [4.583, 4.979, 5.007], [6.311, 2.416, 4.992], [8.375, 5.263, 3.943], [5.774, 3.253, 7.521], [10.275, 5.572, 6.44], [8.996, 2.029, 3.069], [3.734, 8.693, 9.116], [8.796, 3.266, 5.943], [8.305, 7.939, 5.931], [4.065, 6.102, 8.066], [5.954, 5.155, 10.176], [1.93, 4.046, 7.157], [2.87, 1.738, 8.137], [7.151, 10.545, 0.703], [1.547, 1.353, 2.797], [5.263, 0.302, 8.751], [8.786, 4.783, 9.006], [6.354, 4.038, 2.832], [7.711, 7.085, 1.906], [3.448, 3.874, 9.998], [0.763, 1.628, 5.634], [4.744, 8.074, 6.145], [7.029, 9.519, 3.611], [2.34, 6.762, 5.847], [10.332, 7.221, 0.756], [3.751, 9.521, 3.647], [10.228, 10.477, 1.782], [10.106, 7.426, 3.538], [6.907, 7.984, 8.887], [4.397, 0.564, 5.839], [3.048, 6.706, 0.622], [0.964, 4.436, 4.563], [6.933, 5.922, 7.012], [2.16, 9.64, 7.233], [4.654, 1.579, 2.659], [4.994, 7.136, 3.034], [6.753, 10.039, 6.432], [1.143, 7.339, 8.57], [3.357, 3.935, 2.349], [5.039, 9.082, 0.983], [5.816, 2.387, 0.201], [3.076, 2.682, 4.695], [1.033, 2.439, 0.146], [8.541, 4.485, 1.164], [2.256, 6.977, 3.202], [9.975, 10.025, 4.876], [1.924, 9.256, 1.451], [0.765, 4.893, 9.753], [0.379, 4.644, 1.86], [10.583, 2.774, 8.201], [3.348, 0.805, 0.292]], "Sn": [[3.174, 10.625, 9.002], [9.43, 6.033, 2.156], [7.91, 3.277, 4.113], [1.352, 0.508, 0.932], [0.15, 3.515, 6.239], [10.003, 3.715, 0.056], [4.751, 3.256, 3.814], [3.53, 8.218, 2.073], [6.57, 7.983, 6.926], [5.931, 1.232, 6.921], [1.832, 3.248, 9.003], [3.0, 7.719, 7.468]], "Zn": [[6.852, 8.812, 1.824], [8.643, 10.019, 6.319], [7.32, 6.068, 9.183], [5.192, 5.032, 6.864], [5.589, 9.04, 9.761], [1.288, 6.788, 10.467], [5.401, 9.75, 4.675], [4.149, 5.847, 9.982], [6.988, 1.137, 9.818], [0.429, 9.07, 8.674], [10.47, 5.81, 8.288], [3.204, 0.688, 3.671], [5.195, 3.419, 9.297], [2.749, 1.609, 6.23], [1.53, 3.264, 3.135], [5.299, 0.43, 1.291], [0.789, 6.52, 4.682], [7.932, 3.514, 7.756], [6.481, 6.025, 2.936], [8.609, 0.875, 1.498], [3.896, 6.962, 4.597], [2.728, 4.703, 5.572], [9.644, 1.171, 8.756], [2.249, 5.475, 1.993], [6.734, 3.956, 0.873], [8.657, 8.667, 4.079], [3.811, 2.66, 0.933], [0.67, 10.396, 6.265], [10.466, 0.868, 3.748], [0.208, 8.606, 2.069], [8.535, 5.976, 5.788]]}}, "run_times": ["melt and quench on the learned potential PET-MAD-S 1.6 (with VASP's single points, to correct its pressure), 6 runs (98 atoms): 2,633 to 6,942 s each on 16 vCPUs (AMD EPYC).", "r²SCAN+rVV10 relaxation in VASP, 6 runs (98 atoms): 873 to 4,212 s each on 16 vCPUs (AMD EPYC).", "r²SCAN response to a field in VASP, 4 runs (98 atoms): 2,403 to 6,303 s each on 16 vCPUs (AMD EPYC, Intel Xeon).", "r²SCAN+rVV10 force constants in VASP, 4 runs (98 atoms): 1,719 to 2,995 s each on 16 vCPUs (AMD EPYC, Intel Xeon).", "r²SCAN+rVV10 elastic constants in VASP, 6 runs (98 atoms): 2,396 to 4,542 s each on 16 vCPUs (AMD EPYC).", "HSE06 levels in VASP, 4 runs (98 atoms): 241 to 446 s each on 16 vCPUs (AMD EPYC, Intel Xeon).", "r²SCAN optical spectrum in VASP, 4 runs (98 atoms): 1,764 to 3,393 s each on 16 vCPUs (AMD EPYC)."]}